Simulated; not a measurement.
{"what": "The passage of one Mo atom through graphene with a single C vacancy, at 6% biaxial tension.", "series": ["Metals through graphene with a single C vacancy, at 6% biaxial tension (the metal changes)", "Mo through graphene with a single C vacancy, under biaxial tension (the strain changes)"], "method": "Plane-wave PAW DFT in our DFT code, with a smooth cutoff about 450 eV, Gaussian smearing of 0.05 eV, a dipole correction and a search for lower electronic states at each minimum and top. Structures, and every value that names no other method, are from r²SCAN+rVV10 on a shifted 2×2 k-mesh, at its own lattice constant. The values of HSE06+rVV10, rev-vdW-DF2, RPBE are single points at those structures, and not their own minima or saddles. HSE06's rVV10 has our DFT code's own fitted damping. RPBE has no dispersion. Each value under energies includes the change that r²SCAN+rVV10 gave on a shifted 4×4 k-mesh. The periodic cell is neutral, with one guest, and the sheet free-standing, with no substrate, metal film or field. Energies are static, with no zero-point or thermal terms, and with collinear spin and no spin–orbit coupling.", "search": "The learned potential PET-MAD-S 1.6 proposed the structures: it dropped the atom on up to ten spots of each face (or of one, where they're alike) and put it at 16 random places in the sheet, all within 2.3 Å of the defect's middle, and relaxed 10 ways through, of which 1 had its minima relaxed in DFT. The minima and tops given here were then relaxed in r²SCAN+rVV10, with every atom free and the cell fixed, the tops by a climbing elastic band. The atom was also dropped into the widest channel in r²SCAN+rVV10 itself. The path is the lowest over all those hops, which may be joined through copies by symmetry. Hops that looked far lower than the highest weren't climbed. No path was tried on which the atom stays behind in place of one of the sheet's, so a lower route may exist.", "lab_check": "The barriers are unchecked, as we found no measured one for a metal's passage through a known opening. Against related measurements, mostly on supported sheets or bulk crystals, r²SCAN+rVV10 missed two of our marks. Taking a top under the free atom's energy plus 0.3 eV as passable, it gave 4 of 5 reported outcomes (3 of them inferred with DFT's help), but not the only one that was blocked, Au at bilayer silica. For K on graphene it gave a binding 46% (0.46 eV) stronger, and a height just over 7% lower, than those on graphite, against marks of 25% and 7%. It met our marks on 6 bond lengths in graphene's holes (1.2% off on average; 4 are EXAFS fits of N-doped carbon powders) and on adatoms' sites and magnetism (5 of 6 right, but not Co's site).", "known_errors": "The search can miss a lower path or minimum. A second one, with other random starts and twice the effort, moved 5 of 58 random cases' barriers by over 0.1 eV: one down by 0.4 eV (53%), and four up by 8 to 14%. Another learned potential led DFT to a barrier over 0.1 eV lower in 2 of 27 (by 4 to 5%), and to such a deeper minimum in 1 of 28 (by 7% of its binding). Cells about twice as large moved 10 barriers by 0.05 eV on average (1.5% of their mean, but 45% of the smallest), and their binding energies by up to 7%, though the cases that depend most on the k-mesh weren't among them. In 4 cases VASP, on the same structures, differed by up to 0.02 eV in the barrier (at most 8%) and up to 0.13 eV in the binding energy (29% of that one).", "definitions": "A minimum counts if the guest has pulled none of the sheet's atoms from its place and lies within 3.1 Å of the defect's axis, or else only where no other was found. A landing is the lowest such one that an atom dropped from that side relaxed into, which can lie within the sheet, or at which the proposed paths stopped at over 0.5 Å from the middle on that side, if the way from there has the same top. A barrier is the path's top over that landing, so it leaves out the energy to get away again afterwards. The binding energy is the free atom's and the empty sheet's, less that of the deepest minimum that counts, which needn't lie on the path. A height is over the sheet's middle plane, as that lies about the atom. The solid metal is bcc Mo.", "empty_sheet": {"cell": "C71", "unstrained_lattice_constant_A": 2.455, "faces_are_alike": true, "widest_straight_channel_radius_to_the_nuclei_A": 1.75, "buckling_A": 0.0, "cell_moment_muB": {"r²SCAN+rVV10": 2.0, "HSE06+rVV10": 2.0, "rev-vdW-DF2": 2.0, "RPBE": 2.0}, "work_function_of_the_upper_face_eV": 4.76, "about": "This is the lowest form that was found from starts near the plain cut. One whose atoms have hopped to other sites could be lower.", "largest_move_as_the_opening_relaxed_A": 0.28}, "free_atom_moment_muB": {"r²SCAN+rVV10": 6.0, "HSE06+rVV10": 6.0, "rev-vdW-DF2": 6.0, "RPBE": 6.0}, "outcome": "In r²SCAN+rVV10 the opening holds the atom 7.5 eV more tightly than the perfect sheet does, so getting away costs more than passing.", "energies": {"barrier_from_above_eV": {"r²SCAN+rVV10": 1.65, "HSE06+rVV10": 1.59, "rev-vdW-DF2": 1.82, "RPBE": 2.0}, "binding_energy_eV": {"r²SCAN+rVV10": 8.16, "HSE06+rVV10": 8.42, "rev-vdW-DF2": 8.97, "RPBE": 7.92}, "top_over_the_free_atom_eV": {"r²SCAN+rVV10": -6.51, "HSE06+rVV10": -6.83, "rev-vdW-DF2": -7.15, "RPBE": -5.92}, "deepest_minimum_over_the_solid_metal_eV": {"r²SCAN+rVV10": -2.17}, "top_over_the_solid_metal_eV": {"r²SCAN+rVV10": -0.52}, "deepest_minimum_over_an_adatom_on_the_perfect_sheet_eV": {"r²SCAN+rVV10": -7.52, "HSE06+rVV10": -7.49, "rev-vdW-DF2": -7.53, "RPBE": -7.42}, "top_over_an_adatom_on_the_perfect_sheet_eV": {"r²SCAN+rVV10": -5.87, "HSE06+rVV10": -5.9, "rev-vdW-DF2": -5.7, "RPBE": -5.43}}, "agreement": {"barrier_from_above": "The 4 functionals span 0.41 eV (25% of r²SCAN+rVV10's value), and agree on the sign.", "binding_energy": "The 4 functionals span 1.05 eV (13% of r²SCAN+rVV10's value), and agree on the sign.", "top_over_the_free_atom": "The 4 functionals span 1.23 eV (19% of r²SCAN+rVV10's value), and agree on the sign."}, "rates": {"about": "log₁₀ of the passages a second of an atom at the upper landing, by Arrhenius's law with an assumed, and not calculated, attempt frequency of 10¹³ per second. It leaves out getting away on the far side, and the atom's leaving by easier ways.", "at_100_C": {"r²SCAN+rVV10": -9.3, "HSE06+rVV10": -8.5, "rev-vdW-DF2": -11.6, "RPBE": -14.0, "spread_in_decades": 5.5}, "at_400_C": {"r²SCAN+rVV10": 0.6, "HSE06+rVV10": 1.1, "rev-vdW-DF2": -0.6, "RPBE": -2.0, "spread_in_decades": 3.1}}, "landing_from_above": {"height_A": 1.03, "nearest_neighbours_A": {"C": [1.96, 1.97, 1.97]}, "guest_hirshfeld_moment_muB": 1.79, "guest_bader_charge_e": 1.29, "largest_move_of_a_sheet_atom_A": 0.17, "cell_moment_muB": {"r²SCAN+rVV10": 2.0, "HSE06+rVV10": 2.0, "rev-vdW-DF2": 2.0, "RPBE": 2.0}, "work_function_of_the_upper_face_eV": 4.29}, "top_of_the_path": {"height_A": 0.0, "nearest_neighbours_A": {"C": [1.88, 1.88, 1.88]}, "guest_hirshfeld_moment_muB": 1.92, "guest_bader_charge_e": 1.25, "largest_move_of_a_sheet_atom_A": 0.13, "cell_moment_muB": {"r²SCAN+rVV10": 2.0, "HSE06+rVV10": 2.0, "rev-vdW-DF2": 2.01, "RPBE": 2.0}, "work_function_of_the_upper_face_eV": 4.79, "energy_of_bending_the_sheet_alone_eV": 0.67}, "path": {"about": "From above to below, in r²SCAN+rVV10, without the finer mesh. Energies count from the landing from above, and the images' include the smearing's entropy.", "steps": [{"minimum_eV": 0.0, "height_A": 1.03, "nearest_neighbours_A": {"C": [1.96, 1.97, 1.97]}}, {"hop": "climbed", "top_eV": 1.66, "images_height_A": [1.03, 0.72, 0.0, -0.73, -1.03], "images_eV": [0.0, 0.37, 1.66, 0.36, 0.0], "images_cell_moment_muB": [2.0, 2.0, 2.0, 2.0, 2.0]}, {"minimum_eV": 0.0, "height_A": -1.03, "nearest_neighbours_A": {"C": [1.96, 1.97, 1.97]}}], "crosses_this_far_from_the_axis_A": 0.0}, "structures": {"about": "Cartesian positions in Å, from r²SCAN+rVV10, of the guest and of 24 of the sheet's atoms about its way.", "cell": [[15.612, 0.0, 0.0], [-7.806, 13.521, 0.0], [0.0, 0.0, 14.0]], "empty": ["C 1.52 -0.88 0.00", "C -1.30 2.32 0.00", "C 0.02 1.78 0.00", "C -1.31 3.82 0.00", "C 1.34 -2.29 0.00", "C 2.64 -3.04 0.00", "C 2.65 -0.02 0.00", "C 3.95 -0.77 0.00", "C 1.32 2.34 0.00", "C 2.62 1.53 0.00", "C 0.00 4.55 0.00", "C 1.32 3.83 0.00", "C 3.93 -2.27 0.00", "C 3.90 2.26 0.00", "C -3.96 -0.77 0.00", "C -3.94 -2.28 0.00", "C -2.65 -3.06 0.00", "C -2.66 -0.03 0.00", "C -1.53 -0.91 0.00", "C -3.90 2.25 0.00", "C -2.61 1.51 0.00", "C 0.00 -4.51 0.00", "C -1.36 -2.31 0.00", "C -0.01 -3.04 0.00"], "landing_from_above": ["Mo 0.00 0.00 1.10", "C 1.49 -0.86 0.16", "C -1.33 2.35 0.04", "C 0.00 1.72 0.16", "C -1.33 3.82 -0.01", "C 1.37 -2.32 0.04", "C 2.64 -3.06 -0.01", "C 2.70 -0.02 0.04", "C 3.97 -0.76 -0.01", "C 1.33 2.35 0.04", "C 2.63 1.52 0.04", "C 0.00 4.55 -0.01", "C 1.33 3.82 -0.01", "C 3.94 -2.28 -0.01", "C 3.92 2.26 0.00", "C -3.97 -0.76 -0.01", "C -3.94 -2.28 -0.01", "C -2.64 -3.06 -0.01", "C -2.70 -0.02 0.04", "C -1.49 -0.86 0.16", "C -3.92 2.26 0.00", "C -2.63 1.52 0.04", "C 0.00 -4.52 0.00", "C -1.37 -2.32 0.04", "C 0.00 -3.04 0.04"], "top_of_the_path": ["Mo 0.00 0.00 0.00", "C 1.63 -0.94 0.00", "C -1.34 2.42 0.00", "C 0.00 1.88 0.00", "C -1.34 3.87 0.00", "C 1.42 -2.37 0.00", "C 2.68 -3.10 0.00", "C 2.77 -0.05 0.00", "C 4.02 -0.77 0.00", "C 1.34 2.42 0.00", "C 2.66 1.53 0.00", "C 0.00 4.59 0.00", "C 1.34 3.87 0.00", "C 3.97 -2.29 0.00", "C 3.92 2.27 0.00", "C -4.02 -0.77 0.00", "C -3.97 -2.29 0.00", "C -2.68 -3.10 0.00", "C -2.77 -0.05 0.00", "C -1.63 -0.94 0.00", "C -3.92 2.27 0.00", "C -2.66 1.53 0.00", "C 0.00 -4.53 0.00", "C -1.42 -2.37 0.00", "C 0.00 -3.07 0.00"]}, "run_times": ["relaxation with r²SCAN+rVV10 in our DFT code (2 atoms): 4 s on 8 vCPUs (AMD EPYC).", "starting structures, relaxed by the learned potential PET-MAD-S 1.6 (71 atoms): 57 s on 4 vCPUs (AMD EPYC).", "r²SCAN+rVV10 relaxations in our DFT code, with searches for lower electronic states, 17 runs (71 to 72 atoms): 127 to 431 s each on 16 vCPUs (AMD EPYC).", "a search for resting places and paths, by the learned potential PET-MAD-S 1.6 (72 atoms): 815 s on 8 vCPUs (AMD EPYC).", "r²SCAN+rVV10 climbing elastic band in our DFT code, with a search for lower electronic states at its top (72 atoms): 570 s on 16 vCPUs (AMD EPYC).", "single points in our DFT code, with searches for lower electronic states, by r²SCAN+rVV10, rev-vdW-DF2, RPBE, 4 runs (1 to 72 atoms): 29 to 592 s each on 16 vCPUs (AMD EPYC).", "HSE06+rVV10 single point in our DFT code, started from r²SCAN+rVV10's, with searches for lower electronic states, 4 runs (1 to 72 atoms): 16 to 37 s each on one H200.", "single points in our DFT code, with searches for lower electronic states, by r²SCAN+rVV10 (71 atoms): 184 s on 16 vCPUs (AMD EPYC).", "r²SCAN+rVV10 relaxation of the solid metal in our DFT code (1 atoms): 9 s on 8 vCPUs (AMD EPYC)."]}